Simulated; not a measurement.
{"title": "Selective deposition: HfCl₄ [hafnium tetrachloride] on a layer of the inhibitor SiMe₃(NMe₂) [(dimethylamino)trimethylsilane] on bare Cu(100)", "layer": {"each_molecule_binds_by": "SiMe₃(NMe₂) → SiC₅H₁₄N* + ½ H₂", "molecules_in_the_full_cell": 2, "molecules_per_nm2": 2.0, "note": "The layer is taken as given here, whether or not it would form and last at a process's temperature."}, "notation": "A star marks what is bound to the surface, and an inhibitor's group is written as its formula in square brackets.", "series": [{"series": "Selective deposition: HfCl₄ [hafnium tetrachloride] on a layer of SiMe₃(NMe₂) [(dimethylamino)trimethylsilane] on each surface", "what_changes": "the surface"}, {"series": "Selective deposition: each precursor on a layer of SiMe₃(NMe₂) [(dimethylamino)trimethylsilane] on bare Cu(100)", "what_changes": "the precursor"}, {"series": "Selective deposition: HfCl₄ [hafnium tetrachloride] on a layer of each inhibitor on bare Cu(100)", "what_changes": "the inhibitor"}], "method": {"slab": "The slab was cut from the bulk crystal, with 4 atomic layers. The lowest 2 are held at the bulk's places. Learned potentials proposed the layer's packing. For this record DFT relaxed all but the 32 held atoms of the slab's 106 (Cu₆₄Si₂C₁₀H₂₈N₂), in a periodic cell of 10.07 by 10.07 Å at 90° (1.01 nm²) that is 25 Å high. Those atoms and that height are the full layer's.", "dft": "Plane-wave PAW DFT, with a cutoff of 510 eV (around which the plane waves fade out), a 2×2 mesh of k-points shifted from Γ by 0.5 and 0.5 of a step, Gaussian smearing of 0.2 eV and a dipole correction. Each gas is one molecule in a box, at the same cutoff. Structures were converged on r²SCAN+rVV10's own forces, to 0.05 eV/Å, or at worst 0.1, unless a doubt says otherwise, by our optimiser, in which a learned potential only chooses the next point. Each energy is then a single point with a search for lower electronic states, magnetic ones included. The values in optB88-vdW and rev-vdW-DF2 are such single points on r²SCAN+rVV10's structures, and not those methods' own minima or saddles.", "search": "The structures were proposed by the potential PET-MAD (PET-MAD-S 1.6, learned from r²SCAN without spin), with D3(BJ) added. For binding, the whole precursor was dropped on the layer from up to 32 starts, and the lowest were briefly annealed with the layer. A reaction's own start counts as bound too, unless the potential's way in to it has a hump that would hinder it. A lower start behind such a hump is noted, or listed as a reaction if it binds by over 1.8 eV. Each search's energies count from the lowest, in DFT, of a few forms of the layer alone, among them any lower one that it had itself made. These reactions were searched, unless a note says otherwise: the sort that is fastest on the clean face and up to two others, at the roomiest places that the layer leaves, and the likeliest of a few sorts of attack on the inhibitor. For each, the precursor was lowered into the layer from up to 32 starts, held with its bonds half made, and annealed. The lowest structures were climbed to saddles, or scanned along those bonds. Where the top was low, the precursor was also drawn back out by stages, to look for a higher point on its way in. DFT then converged the best path's top and its products, but didn't follow the path between them. A saddle has a negative curvature in DFT along the reacting bonds, and may have soft unstable motions besides. Where none was reached, the top is a structure that springs held, without the springs' energy, which can lie above or below the true saddle. Where the way in has a top too, the values are for the one whose free energy at 500 K is estimated to be higher, and each rate takes whichever is higher by its own method and temperature. A second learned potential also annealed some of the best structures, and its structure is used where DFT found that clearly lower. A lower pose or path, or another reaction altogether, may exist.", "states": "All of these are r²SCAN+rVV10's, unless a key names another method. An atom's number is its place in the cell, and a bonded neighbour is any atom within about 1.3 times the sum of the covalent radii, which at a saddle can be a mere contact. Energies count from the surface before the step, with any arriving gas far away. The dipole is the whole cell's, and is positive where its positive end is on top. The room above a site is the mean distance to the inhibitors' nearest heavy atom from points 1.5, 3 and 4.5 Å above it, each counted up to 6 Å. Positions are those of the precursor and the atoms that hold it, with the vacuum along +z.", "rates": "Rates are by transition-state theory, from each named method's energies on r²SCAN+rVV10's structures, with a value for each temperature. The spread is the range of the methods' logarithms. rev-vdW-DF2 and optB88-vdW are close kin, so their agreement shows little. Gases are ideal, with their translation, rigid rotation, symmetry number and spin. Vibrations from the clean face are r²SCAN+rVV10's harmonic ones for the same sort of state without the inhibitor, so they leave out any entropy that crowding takes. Estimated vibrations come from a rule of ours, which turns a gas's rigid motions into soft vibrations and is fitted to calculated ones, so their prefactors are only typical ones. On 919 calculated states, most of them outside that fit, it misses the free energy's thermal part by 12% on average (about 13-fold in a rate at 280 °C), and by far more with bulky ligands, so it's shifted to match a like calculated state where there is one. Every site is taken to cover 0.2 nm², to match the calculated one, to ignore its neighbours and to trap each molecule that strikes it while it's empty. Desorption follows from that by detailed balance. “At once” marks a constant over kT/h, about 10¹³ s⁻¹, where this theory fails and no spread is given. A reaction's rate is how fast an unreacted site is converted for good, if that were its only reaction. A product can fall back until its by-product leaves, or until a further step uses it up, which is assumed to take a second. Only the time that a site spends unreacted is counted, so a rate can exceed that step's. The rate includes the wait for a molecule, so it can't exceed the collisions, and methods that all reach that limit may still differ on the barrier. Tunnelling, other conformers and a weakly bound molecule's free gliding are left out, so the spread isn't the whole error. These are single steps on an ideal face, and not rates of growth."}, "known_errors": ["This method's transition states missed our check against measurements: r²SCAN+rVV10 put 18 of 19, mostly of small molecules on silicon and metals, lower against the gas than experiments do, and was off by 0.38 eV on average (76% of their mean size, or 3.7 decades in a rate at 250 °C), and rev-vdW-DF2 by 0.30 eV (59%). A second check judged r²SCAN+rVV10's mean errors by pass marks that we fixed beforehand. Its measurements are mostly of small molecules, and its desorptions mostly of weakly bound ones, near 200 K. The 55 free-energy barriers to desorption from metals were 22% off, mostly too high, which passes, but is no better than guessing one value for all (rev-vdW-DF2 was 30% off, mostly too low, and misses). Without Au and Ag r²SCAN+rVV10's error is 32%, which would miss. The 31 on bare oxides and graphite were 18% off, which passes (rev-vdW-DF2 was 29% off, and misses). The 20 prefactors of desorption were 1.5 decades off, mostly too high, which only just passes, but is no better than guessing one value for all. The 16 free-energy barriers to a first reaction on metals were 26% off, mostly too low, which misses (rev-vdW-DF2 was 26% off, mostly too low, and misses). The 14 free-energy barriers to a layer's decomposition on metals were 51% off, mostly too high, which misses, and is no better than guessing one value for all (rev-vdW-DF2 was 50% off, and misses). The worst was four times too high, in a perfect layer that left its fragments no free site, and 3 more layers gave no value. The 10 chances that a precursor reacts at a collision were 4.2 decades off, too high in 8, which misses, and is no better than guessing one value for all (rev-vdW-DF2 was 4.0 decades off, too high in 8, and misses). About half of those references are our estimates from the dose that saturates a face, whereas the calculation is for its best site. The 12 chances that H₂ or CH₄ reacts at a collision with a metal were 1.6 decades off, too high in 12, which passes (rev-vdW-DF2 was 1.0 decades off, too high in 10, and passes). The 43 full layers' densities were 27% off, which misses. On metals the outcome was right for 42 of 43 molecules that react on heating, and 18 of 27 that leave whole, which misses. Another 5 of its slowest cases hadn't ended. No rate was checked for a precursor of Mo, Ru or Hf, on a native oxide, or for any precursor on a layer.", "The layer is one packing in a small periodic cell, on an ideal slab, and a missing molecule repeats in every cell. A real layer has a range of gaps, and boundaries and dirt, and can spread aside to make room. A co-reactant can also change it, as by hydrolysing a silane's remaining ligands. So these numbers don't say whether a real film grows. No barrier in a layer has been checked against a measurement.", "Forty cases on layers were searched again, from another seed and with twice the effort. In r²SCAN+rVV10, 76 bound states moved by 0.06 eV on average (5% of the binding), and three were lower by 0.2 to 0.9 eV. 126 reactions' tops moved by 0.15 eV (13% of their mean distance from the gas's level): 12 were lower by 0.2 to 1.3 eV, and 14 higher by 0.2 to 1.0. So the fastest rate at 250 °C moved over a hundredfold on 17 of 75 faces. Both searches share their potentials and their rules for sites, and can miss the same path.", "Outside the rates, energies are electronic ones, extrapolated to no smearing, with no zero-point, thermal or entropy terms and no spin–orbit coupling. They hold for this slab and coverage, and the slab's size wasn't varied for this case.", "These are calculated steps on ideal slabs, and no forecast of whether or where a film grows, even where the methods agree. A rule that we built on such steps called 22 of 50 published cases of selective deposition rightly (44%), where always saying “no selectivity” gets 25."], "on_the_full_layer": {"the_layer_alone": {"room_above_the_roomiest_site_Å": 2.8, "work_function_eV": 3.19, "dipole_e_Å": 0.79}, "binding": {"doubts": ["Some of these results are doubtful; see the notes after them."], "value": {"quantity": "adsorption energy of the whole precursor, which is negative where it binds", "eV": {"r²SCAN+rVV10": -1.05, "optB88-vdW": -0.99, "rev-vdW-DF2": -0.74}, "agreement": "The slab's 3 methods with dispersion agree on the sign, and span 0.31 eV, or 30% of r²SCAN+rVV10's value."}, "held_by": "bonding of its Hf to an inhibitor's C and bonding of its Cl to the face's Cu", "shortest_distances_Å": {"its Cl to the face's Cu": 2.38, "its Hf to an inhibitor's C": 2.24}, "height_of_its_Hf_above_the_undisturbed_layer's_highest_heavy_atom_Å": -0.3, "bader_charge_of_the_bound_molecule_e": -0.22, "notes_on_the_results": {"doubts": ["The whole precursor also has a lower state between the inhibitors. In r²SCAN+rVV10 it lies at -1.60 eV from the gas, and a held structure on that way in at -0.27. The rates don't wait in it, and so may be too high where it's cool."]}}, "reactions": [{"sort": "scission of its Hf–Cl bond", "equation": "HfCl₄ → HfCl₃* + Cl*"}, {"sort": "an attack at the N that anchors the inhibitor, with a ligand going to the face's Cu", "equation": "[C₅H₁₄NSi]* + HfCl₄ → Cl* + [C₅H₁₄NSi]HfCl₃*", "outcome": "Its products didn't keep their bonds as DFT relaxed them."}], "rates": {"celsius": [150, 250, 350], "gas_pressure_Pa": 10, "log10_collisions_with_a_site_per_second": [4.2, 4.1, 4.1], "the_whole_molecule": {"vibrations": "estimated", "entropy_of_adsorption_J_per_mol_K_at_250_C_and_1_bar": -168, "desorption": {"log10_prefactor_per_second_at_250_C": 16.6, "arrhenius_activation_energy_eV_at_250_C": {"r²SCAN+rVV10": 0.99, "rev-vdW-DF2": 0.68, "optB88-vdW": 0.93}, "log10_rate_constant_per_second": {"r²SCAN+rVV10": [4.9, 7.1, 8.6], "rev-vdW-DF2": [8.5, 10.1, 11.1], "optB88-vdW": [5.5, 7.7, 9.1], "spread": [3.6, 3.0, 2.5]}}, "log10_share_of_sites_taken_if_it_did_not_react": {"r²SCAN+rVV10": [-0.8, -3.0, -4.6], "rev-vdW-DF2": [-4.4, -6.0, -7.1], "optB88-vdW": [-1.4, -3.5, -5.0], "spread": [3.6, 3.0, 2.5]}}, "reactions": [{"equation": "HfCl₄ → HfCl₃* + Cl*"}]}}, "on_the_layer_with_one_molecule_missing": {"the_layer_alone": {"room_above_the_roomiest_site_Å": 4.5, "work_function_eV": 3.55, "dipole_e_Å": 0.62}, "binding": {"value": {"quantity": "adsorption energy of the whole precursor, which is negative where it binds", "eV": {"r²SCAN+rVV10": -1.88, "optB88-vdW": -1.48, "rev-vdW-DF2": -1.32}, "agreement": "The slab's 3 methods with dispersion agree on the sign, and span 0.56 eV, or 30% of r²SCAN+rVV10's value."}, "held_by": "bonding of its Hf to the face's Cu and bonding of its Cl to the face's Cu", "shortest_distances_Å": {"its Cl to the face's Cu": 2.45, "its Hf to the face's Cu": 2.42}, "height_of_its_Hf_above_the_undisturbed_layer's_highest_heavy_atom_Å": -2.5, "bader_charge_of_the_bound_molecule_e": -0.54}, "reactions": [{"sort": "scission of its Hf–Cl bond", "equation": "HfCl₄ → HfCl₃* + Cl*", "outcome": "DFT converged a saddle, which in the learned potential leads from the whole precursor to the products. On the way in between the inhibitors, the potential found no hump that lay above both its own top of the reaction and a level 1.1 eV under the gas.", "values": [{"quantity": "energy of the saddle, from the layer and the gas apart", "eV": {"r²SCAN+rVV10": -1.52, "optB88-vdW": -1.19, "rev-vdW-DF2": -1.03}, "agreement": "The slab's 3 methods with dispersion agree on the sign, and span 0.49 eV, or 32% of r²SCAN+rVV10's value."}, {"quantity": "barrier, from the bound precursor to the saddle", "eV": {"r²SCAN+rVV10": 0.36, "optB88-vdW": 0.28, "rev-vdW-DF2": 0.29}, "agreement": "The slab's 3 methods with dispersion span 0.08 eV, or 22% of r²SCAN+rVV10's value."}, {"quantity": "that top less the same reaction's on the clean face, each from its own reactants apart, in its own cell and at its own best site, which needn't be the same one", "eV": {"r²SCAN+rVV10": -0.16, "optB88-vdW": -0.35, "rev-vdW-DF2": -0.22}, "agreement": "The slab's 3 methods with dispersion agree on the sign, and span 0.19 eV, or 119% of r²SCAN+rVV10's value."}, {"quantity": "reaction energy with all the products on the surface, from the layer and the gas apart", "eV": {"r²SCAN+rVV10": -1.56, "optB88-vdW": -1.22, "rev-vdW-DF2": -1.06}, "agreement": "The slab's 3 methods with dispersion agree on the sign, and span 0.50 eV, or 32% of r²SCAN+rVV10's value."}], "states": [{"state": "the reaction's top", "energy_eV": -1.52, "lengths_Å": {"Hf86–Cl88": 3.3, "Hf86–Cu51": 3.03, "Cl88–Cu51": 2.3}, "height_of_its_Hf_above_the_undisturbed_layer's_highest_heavy_atom_Å": -2.4, "bonded_neighbours_Å": {"Cu51": "Cl88 2.30, 8 Cu at 2.42 to 2.64, Hf86 3.03", "Hf86": "Cl89 2.34, Cl87 2.34, Cl90 2.37, Cu52 2.48, Cu51 3.03", "Cl88": "Cu51 2.30, Cu50 2.41"}, "bader_charges_e": {"Cu51": 0.1, "Hf86": 2.16, "Cl88": -0.63}, "work_function_eV": 4.2, "dipole_e_Å": 0.23}, {"state": "the products on the surface", "energy_eV": -1.56, "lengths_Å": {"Hf86–Cl88": 4.01, "Hf86–Cu51": 3.4, "Cl88–Cu51": 2.31}, "height_of_its_Hf_above_the_undisturbed_layer's_highest_heavy_atom_Å": -2.4, "bonded_neighbours_Å": {"Cu51": "Cl88 2.31, 8 Cu at 2.43 to 2.67", "Hf86": "Cl89 2.34, Cl87 2.34, Cl90 2.35, Cu52 2.45, Cu49 3.14, Cu56 3.28", "Cl88": "Cu50 2.30, Cu51 2.31"}, "bader_charges_e": {"Cu51": 0.16, "Hf86": 2.13, "Cl88": -0.6}, "work_function_eV": 4.13, "dipole_e_Å": 0.27}], "positions_Å": {"the reaction's top": "Cu50 5.02 -2.53 11.43; Cu51 5.04 0.11 11.40; Cu52 5.03 2.52 11.14; Hf86 5.09 2.20 13.59; Cl87 7.13 1.58 14.58; Cl88 5.01 -1.09 13.36; Cl89 3.06 1.63 14.61; Cl90 5.16 4.53 14.07"}}], "not_searched": ["No further reaction was searched, since in the learned potential the precursor reacts freely with the face itself."], "rates": {"celsius": [150, 250, 350], "gas_pressure_Pa": 10, "log10_collisions_with_a_site_per_second": [4.2, 4.1, 4.1], "the_whole_molecule": {"vibrations": "estimated", "entropy_of_adsorption_J_per_mol_K_at_250_C_and_1_bar": -168, "desorption": {"log10_prefactor_per_second_at_250_C": 16.6, "arrhenius_activation_energy_eV_at_250_C": {"r²SCAN+rVV10": 1.81, "rev-vdW-DF2": 1.26, "optB88-vdW": 1.42}, "log10_rate_constant_per_second": {"r²SCAN+rVV10": [-5.0, -0.8, 2.0], "rev-vdW-DF2": [1.7, 4.5, 6.5], "optB88-vdW": [-0.3, 3.0, 5.2], "spread": [6.7, 5.3, 4.5]}}, "log10_share_of_sites_taken_if_it_did_not_react": {"r²SCAN+rVV10": [0.0, 0.0, 0.0], "rev-vdW-DF2": [0.0, -0.6, -2.4], "optB88-vdW": [0.0, 0.0, -1.1], "spread": [0.0, 0.6, 2.4]}}, "reactions": [{"equation": "HfCl₄ → HfCl₃* + Cl*", "note": "By r²SCAN+rVV10 at 150 °C its product mostly falls back, so its rate rests on the assumed further step, and would be higher if that is quicker, as when its parts move apart on the metal or one of them desorbs.", "vibrations": "from the clean face and estimated", "over_its_transition_state_from_the_bound_molecule": {"log10_prefactor_per_second_at_250_C": 13.1, "arrhenius_activation_energy_eV_at_250_C": {"r²SCAN+rVV10": 0.4, "rev-vdW-DF2": 0.34, "optB88-vdW": 0.33}, "log10_rate_constant_per_second": {"r²SCAN+rVV10": [8.4, 9.3, 9.9], "rev-vdW-DF2": [9.1, 9.9, 10.4], "optB88-vdW": [9.2, 9.9, 10.4], "spread": [0.8, 0.6, 0.5]}}, "log10_reverse_rate_constant_per_second": {"r²SCAN+rVV10": [11.9, 12.0, 12.1], "rev-vdW-DF2": [12.0, 12.1, 12.1], "optB88-vdW": [12.0, 12.1, 12.1], "spread": [0.1, 0.1, 0.0]}, "log10_rate_of_first_reaching_its_product_per_site_per_second": {"r²SCAN+rVV10": [4.2, 4.1, 4.1], "rev-vdW-DF2": [4.2, 4.1, 4.1], "optB88-vdW": [4.2, 4.1, 4.1], "spread": [0.0, 0.0, 0.0]}, "log10_rate_per_site_per_second": {"r²SCAN+rVV10": [-3.6, -2.8, -2.2], "rev-vdW-DF2": [-2.9, -2.8, -4.1], "optB88-vdW": [-2.9, -2.2, -2.8], "spread": [0.7, 0.6, 1.9]}}]}}, "run_times": ["annealing of the layer with the learned potential PET-MAD and D3(BJ), 2 runs (85 to 106 atoms): 174 to 254 s each on 16 vCPUs (AMD EPYC, Intel Xeon).", "search for the precursor's poses on the layer with the learned potential PET-MAD and D3(BJ), 2 runs (90 to 111 atoms): 520 to 604 s each on 16 vCPUs (AMD EPYC).", "search for the precursor's reaction in the layer with the learned potential PET-MAD and D3(BJ), 3 runs (90 to 111 atoms): 2,356 to 3,720 s each on 16 vCPUs (AMD EPYC, Intel Xeon).", "r²SCAN+rVV10 relaxation of a molecule in the DFT code, with the learned potential PET-MAD choosing the steps (5 atoms): 25 s on 8 vCPUs (AMD EPYC).", "r²SCAN+rVV10 single point of a molecule in the DFT code, with a search for lower electronic states (5 atoms): 30 s on 8 vCPUs (AMD EPYC).", "r²SCAN+rVV10 relaxation, with the learned potential PET-MAD choosing the steps, 10 runs (85 to 111 atoms): 55 to 356 s each on 16 vCPUs (AMD EPYC, Intel Xeon).", "anneals by molecular dynamics, and relaxations with a learned potential, and not DFT, 6 runs (90 to 111 atoms): 133 to 169 s each on one shared H100.", "r²SCAN+rVV10 single point, with a search for lower electronic states, 11 runs (85 to 111 atoms): 401 to 1,907 s each on 16 vCPUs (AMD EPYC, Intel Xeon).", "r²SCAN+rVV10 held relaxation, with the learned potential PET-MAD choosing the steps, 2 runs (111 atoms): 124 to 188 s each on 16 vCPUs (AMD EPYC).", "r²SCAN+rVV10 search for a saddle in the DFT code, with the learned potential PET-MAD choosing the steps, 2 runs (90 to 111 atoms): 147 to 169 s each on 16 vCPUs (AMD EPYC).", "rev-vdW-DF2 single point, with a search for lower electronic states, 11 runs (85 to 111 atoms): 345 to 1,095 s each on 16 vCPUs (AMD EPYC, Intel Xeon).", "optB88-vdW single point, with a search for lower electronic states, 11 runs (85 to 111 atoms): 178 to 751 s each on 16 vCPUs (AMD EPYC, Intel Xeon).", "rev-vdW-DF2 single point of a molecule in the DFT code, with a search for lower electronic states (5 atoms): 24 s on 8 vCPUs (AMD EPYC).", "optB88-vdW single point of a molecule in the DFT code, with a search for lower electronic states (5 atoms): 24 s on 8 vCPUs (AMD EPYC)."]}